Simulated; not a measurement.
{"formula": "SiAs", "space_group": "C2/m", "property": "lattice thermal conductivity", "of": {"temperature_K": 600}, "method": {"name": "the phonons' Boltzmann equation with three-phonon, four-phonon and isotope scattering, and wave-like tunnelling between branches, on forces from r²SCAN+rVV10", "program": "The DFT code, phono3py 4.13 and FourPhonon 1.3, with our own scripts for the force constants", "known_error": "In our test of r²SCAN+rVV10 near 300 K on 14 crystals of layers or chains, and none of molecules, it was typically a factor of 1.4 from the measured value, and mostly too high."}, "notes": ["The conductivity is a mean over directions, for the perfect lattice as it is at 0 K, whether or not that survives to this temperature.", "The force constants were fitted to the forces in 118 randomly displaced supercells, with Born charges found by perturbation theory with r²SCAN.", "Across weak bonds the value is the least sure: in three layered crystals, other random supercells moved it by 11 to 24%, and the ratio of the best direction to the worst by up to 37%.", "The strongest bonds set the cubic forces' share, which says little of a loosely held atom.", "The carriers' medians are weighted by the heat that each mode carries, and that of the free path needn't be the product of the other two. These medians follow whichever modes still carry the heat, so more scattering can raise them.", "The carriers' speed along a direction is only its part that way, and the figures that name no direction are of the mean.", "Branches are counted from the lowest at each wavevector.", "The phonons' mesh has 714 wavevectors, and a listed mode's share of the heat is that of all its equivalent wavevectors together. The modes nearest Γ also stand for the longer waves that the mesh misses, so their shares, and those of the lowest frequencies, depend on the mesh.", "Tunnelling between branches is in the conductivity, and is left out of the shares of the heat and of the medians.", "The grains' walls are taken to scatter every phonon. The values by axis within one grain have the bulk crystal's tunnelling.", "An element's sites are numbered in the order in which the structure lists them.", "Wavevectors q are in the reciprocal axes of the conventional cell.", "The remaining notes are on the crystal's structure and ground state.", "The gap in r²SCAN+rVV10 is typically 20 to 30% too narrow, by our tests."], "structure": {"cell": {"a": 16.235, "b": 3.67, "c": 9.63, "beta": 107.04}, "sites": [["Si", "4i", 0.0665, 0, 0.0901], ["Si", "4i", 0.2629, 0, 0.7063], ["Si", "4i", 0.368, 0, 0.5853], ["As", "4i", 0.0383, 0, 0.322], ["As", "4i", 0.3342, 0, 0.3282], ["As", "4i", 0.3496, 0, 0.9524]], "relaxed_in": "r²SCAN+rVV10", "starting_structure": "a calculated one from the Open Quantum Materials Database"}, "values": {"conductivity_W_per_m_K": 12, "conductivity_by_axis_W_per_m_K": {"a": 3.3, "b": 24, "c": 4.7}, "principal_conductivities_W_per_m_K": [1.1, 9.2, 24], "isotopically_pure_conductivity_W_per_m_K": 12, "conductivity_in_100_nm_grains_W_per_m_K": 6.3, "conductivity_by_axis_within_one_100_nm_grain_W_per_m_K": {"a": 1.6, "b": 14, "c": 2.4}, "frequency_below_which_heat_is_carried_in_100_nm_grains_cm-1": {"50%": 75, "90%": 140}, "percent_of_heat_by_the_lowest_three_branches_in_100_nm_grains": 49, "lattice_thermal_diffusivity_mm2_per_s": 6.7, "isochoric_heat_capacity_MJ_per_m3_K": 1.74, "heat_carriers": {"median_free_path_nm": 65, "median_speed_km_per_s": 2.5, "median_lifetime_ps": 22, "percent_of_heat_capacity_that_carries_half_the_heat": 1.9}, "heat_carriers_along_the_best_direction": {"median_speed_km_per_s": 2.3, "median_lifetime_ps": 19, "percent_of_heat_capacity_that_carries_half_the_heat": 1.9}, "heat_carriers_along_the_worst_direction": {"median_speed_km_per_s": 0.87, "median_lifetime_ps": 37, "percent_of_heat_capacity_that_carries_half_the_heat": 0.3}, "frequency_below_which_heat_is_carried_cm-1": {"50%": 60, "90%": 132}, "percent_of_heat_by_frequency_cm-1": {"0 to 20": 7, "20 to 40": 26, "40 to 60": 17, "60 to 80": 19, "80 to 100": 10, "100 to 120": 8, "120 to 140": 8, "140 to 160": 4, "over 160": 2}, "percent_of_heat_by_branch": {"1": 14, "2": 23, "3": 25, "4": 9, "5": 5, "6": 3, "7 to 36": 20}, "modes_that_carry_the_most_heat": [{"branch": 3, "at": "q = (0, 1/17, 1/7)", "equivalent_wavevectors": 4, "frequency_cm-1": 39, "speed_km_per_s": 5.5, "lifetime_ps": 85, "percent_of_heat": 3.1}, {"branch": 2, "at": "q = (0, 0, 1/7)", "equivalent_wavevectors": 2, "frequency_cm-1": 14, "speed_km_per_s": 3.1, "lifetime_ps": 460, "percent_of_heat": 2.9}, {"branch": 3, "at": "q = (0, 1/17, 0)", "equivalent_wavevectors": 2, "frequency_cm-1": 33, "speed_km_per_s": 6.0, "lifetime_ps": 100, "percent_of_heat": 2.6}, {"branch": 3, "at": "q = (1/3, 1/17, −1/7)", "equivalent_wavevectors": 4, "frequency_cm-1": 36, "speed_km_per_s": 5.5, "lifetime_ps": 52, "percent_of_heat": 2.1}, {"branch": 2, "at": "q = (1/3, 1/17, 0)", "equivalent_wavevectors": 4, "frequency_cm-1": 27, "speed_km_per_s": 3.3, "lifetime_ps": 100, "percent_of_heat": 1.6}, {"branch": 3, "at": "q = (1/3, 1/17, 0)", "equivalent_wavevectors": 4, "frequency_cm-1": 44, "speed_km_per_s": 5.2, "lifetime_ps": 38, "percent_of_heat": 1.4}, {"branch": 2, "at": "q = (0, 1/17, 0)", "equivalent_wavevectors": 2, "frequency_cm-1": 18, "speed_km_per_s": 3.4, "lifetime_ps": 160, "percent_of_heat": 1.3}, {"branch": 3, "at": "q = (1/3, 0, 0)", "equivalent_wavevectors": 2, "frequency_cm-1": 29, "speed_km_per_s": 4.6, "lifetime_ps": 67, "percent_of_heat": 1.3}], "heat_capacity_weighted_anharmonic_linewidth_percent_of_frequency": 0.87, "cubic_forces_at_classical_thermal_displacements_percent_of_harmonic": 20, "four_phonon_percent_of_heat_carrying_phonons_scattering": 12, "tunnelling_percent_of_conductivity": 1}, "ground_state": {"method": "r²SCAN+rVV10", "program": "dft", "energy_above_hull_meV_per_atom": 0, "magnetic_order": "none"}, "notes_on_the_results": {"notes": ["The direction of the lowest principal value lies 31° from a.", "The conductivity would be 18% higher without four-phonon scattering, and 13% lower in the relaxation-time approximation.", "Our own correction for the longest sound waves, which phono3py's mesh samples poorly, gives 9% of the conductivity.", "By the fitted force constants, the lowest optical mode at Γ is 68 cm⁻¹, with 76% of its kinetic energy on As (34% on As1 and 22% on As2) and 24% on Si; and the lowest mode of the waves that double the cell, at q = (0, 0, 1/2), is 20 cm⁻¹, with 78% of its kinetic energy on As (40% on As3 and 25% on As1) and 22% on Si (15% on Si1). Under 40 cm⁻¹ the fit can be off by tens of cm⁻¹, and can hide a weak instability.", "A separate calculation of its harmonic spectrum, by frozen waves, found no imaginary mode at its own wavevectors."]}, "run_times": {"this_property": ["Drawing of randomly displaced supercells: 2 s on 4 vCPUs (AMD EPYC).", "r²SCAN+rVV10 single point, 122 runs: from 8 s (36 atoms, 2×2×2 k-mesh) to 36 s (60 atoms, 18 k-points) on 16 vCPUs, summing to 34 min.", "r²SCAN DFPT permittivity and Born charges with their ground state (12 atoms, 96 k-points, further k-points of its own for the field's response): 2.9 min on 4 vCPUs (Intel Xeon Platinum 8559C).", "phono3py and FourPhonon, phonon Boltzmann transport with three-phonon scattering and randomly sampled four-phonon processes, after a fit of force constants to given forces (12 atoms, 714 three-phonon q-points): 6.7 min on 16 vCPUs (AMD EPYC).", "Together these used 11 vCPU-hours."]}}